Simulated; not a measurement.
{"formula": "MnGa4", "space_group": "Im-3m", "property": "vacancy", "of": {"defect": "Ga vacancy", "charge": 0}, "method": {"name": "r²SCAN supercell, relaxed in a fixed cell", "program": "dft", "known_error": "In 25 pure metals the vacancy's energy was 0.3 eV from the measured one on average and up to 1.1 eV off; no alloy or metallic compound was checked, and of magnetic compounds only two oxides, whose O vacancies were 0.3 and 0.9 eV too high."}, "notes": ["It is in an antiferromagnetic supercell of 60 atoms that repeats every 9.6 Å.", "In the compound the chemical potential of Ga is at most its element's, and wherever it is lower, the vacancy costs less by as much.", "The remaining notes are on the crystal's structure and ground state.", "r²SCAN can give a metal moments that are too large, or that the real one lacks, and can choose the wrong order."], "structure": {"cell": {"a": 5.568}, "sites": [["Mn", "2a", 0, 0, 0], ["Ga", "8c", 0.25, 0.25, 0.25]], "relaxed_in": "r²SCAN", "starting_structure": "a calculated one from the Materials Project"}, "values": {"formation_energy_with_its_atom_put_in_its_element_eV": 1.85, "the_same_with_no_atom_moved_eV": 2.11, "element_as": "α-Ga (space group Cmce)", "change_of_net_moment_muB": 0.0}, "ground_state": {"method": "r²SCAN", "program": "dft", "energy_above_hull_meV_per_atom": 0, "magnetic_order": "antiferromagnetic"}, "notes_on_the_results": {"notes": ["Relaxing moves the nearest atoms: 2 Mn by 0.07 Å outwards on average; 6 Ga by 0.18 Å inwards on average.", "A learned potential (PET-OMat) gave DFT its first guess, and found no other low minimum by pushing the atoms around this vacancy."]}, "run_times": {"this_property": ["The learned potential PET-OMat, relaxations of a supercell with a vacancy (59 atoms, 1 defect position): 34 s on 16 vCPUs (AMD EPYC).", "r²SCAN relaxation in a fixed cell, 2 runs (18 k-points, spin-polarised, 4 steps): 15 min (59 atoms) and 22 min (60 atoms) on 16 vCPUs.", "r²SCAN single point, 2 runs (spin-polarised): 2.7 min (10 atoms, 864 k-points) and 7.2 min (59 atoms, 18 k-points) on 16 vCPUs (AMD EPYC).", "r²SCAN single point (10 atoms, 108 k-points, spin-polarised): 22 s on 4 vCPUs (AMD EPYC).", "r²SCAN single point (59 atoms, 144 k-points, spin-polarised): 59 min on 32 vCPUs (AMD EPYC).", "Together these used 44 vCPU-hours.", "Its runs, timed or not, include those on the perfect crystal, but not any shared ones behind its element's energy."]}}